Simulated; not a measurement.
{"formula": "Mn(CO3)(SO4)", "space_group": "P2_1/m", "property": "infrared spectrum", "method": {"name": "r²SCAN+U+rVV10 (U = 1.7 eV on Mn), from the harmonic vibrations at Γ and the Born charges, with those charges from Berry phases, and with the electronic permittivity in HSE06", "program": "dft", "known_error": "In our tests of r²SCAN on 200 measured infrared and Raman lines of 41 crystals, half of the frequencies were within 1.6% and nine in ten within 7%, soft ones worst, but no intensity was compared with a measurement; none of those tests was on a magnet."}, "notes": ["In our tests HSE06's electronic permittivity was 5% below the measured one in MnO, and 7 to 25% below PBEsol+U's in four oxides.", "By symmetry, the optical modes are 19Ag + 11Bg, seen in Raman spectra alone; and 10Au + 17Bu, seen in infrared spectra alone.", "Only a few kinds of bond are examined in naming a mode's motion, so it may also stretch others.", "The lines are at their harmonic, transverse frequencies, and a negative one is imaginary. Stability away from Γ wasn't calculated. Intensities are areas, averaged over directions and for a mole of the formula as it's written. A relative one has the largest as 100, and is null where symmetry forbids the line. Brackets give the direction of the field that is absorbed. Only the main shares of the kinetic energy are given.", "The remaining notes are on the crystal's structure and ground state.", "In our tests on oxides, the gap in r²SCAN with a U missed measured ones by 0.5 eV on average, and was about as often too wide as too narrow.", "r²SCAN+U+rVV10 can choose the wrong magnetic order, or give one to a crystal that really has none."], "caution": "The crystal's structure or ground state is in some doubt; see the notes after the results.", "structure": {"cell": {"a": 4.977, "b": 6.097, "c": 7.828, "beta": 96.38}, "sites": [["Mn", "2e", 0.208, 0.25, 0.3081], ["C", "2e", 0.2884, 0.25, 0.0219], ["S", "2e", 0.7355, 0.25, 0.5846], ["O", "2e", 0.0473, 0.25, 0.0807], ["O", "2e", 0.335, 0.25, 0.8749], ["O", "2e", 0.4418, 0.25, 0.5285], ["O", "2e", 0.4726, 0.25, 0.1601], ["O", "2e", 0.8805, 0.25, 0.4322], ["O", "4f", 0.1902, 0.5611, 0.3022]], "relaxed_in": "r²SCAN+U+rVV10 (U = 1.7 eV on Mn)", "starting_structure": "a calculated one from the Alexandria database"}, "values": {"infrared_active_lines": 27, "strongest_line_cm-1": null, "as_calculated_for_the_unstable_structure": {"strongest_line_cm-1": 1038, "its_intensity_km_per_mol": 2917, "total_intensity_km_per_mol": 8783, "highest_polar_longitudinal_frequency_cm-1": 1784, "lines": [{"frequency_cm-1": -74, "symmetry": "Bg", "relative_intensity": null, "raman_active": true, "kinetic_energy": "O 97%", "motion": "turns SO₄ groups"}, {"frequency_cm-1": 70, "symmetry": "Bg", "relative_intensity": null, "raman_active": true, "kinetic_energy": "O 86%"}, {"frequency_cm-1": 84, "symmetry": "Ag", "relative_intensity": null, "raman_active": true, "kinetic_energy": "O 79%, C 17%", "motion": "shifts CO₃ groups"}, {"frequency_cm-1": 86, "symmetry": "Au (∥ b)", "relative_intensity": 0, "raman_active": false, "kinetic_energy": "O 81%"}, {"frequency_cm-1": 111, "symmetry": "Bu (⊥ b)", "relative_intensity": 0, "raman_active": false, "kinetic_energy": "O 76%"}, {"frequency_cm-1": 111, "symmetry": "Ag", "relative_intensity": null, "raman_active": true, "kinetic_energy": "O 64%, Mn 28%"}, {"frequency_cm-1": 118, "symmetry": "Bg", "relative_intensity": null, "raman_active": true, "kinetic_energy": "O 72%, Mn 19%"}, {"frequency_cm-1": 152, "symmetry": "Bg", "relative_intensity": null, "raman_active": true, "kinetic_energy": "O 63%, Mn 19%, S 17%"}, {"frequency_cm-1": 170, "symmetry": "Ag", "relative_intensity": null, "raman_active": true, "kinetic_energy": "O 60%, Mn 19%, S 16%"}, {"frequency_cm-1": 170, "symmetry": "Au (∥ b)", "relative_intensity": 0, "raman_active": false, "kinetic_energy": "O 99%", "motion": "turns SO₄ groups"}, {"frequency_cm-1": 197, "symmetry": "Ag", "relative_intensity": null, "raman_active": true, "kinetic_energy": "O 55%, Mn 24%, S 20%", "motion": "shifts SO₄ groups"}, {"frequency_cm-1": 198, "symmetry": "Bu (⊥ b)", "relative_intensity": 0, "raman_active": false, "kinetic_energy": "O 88%", "motion": "turns SO₄ groups"}, {"frequency_cm-1": 211, "symmetry": "Au (∥ b)", "relative_intensity": 2, "raman_active": false, "kinetic_energy": "O 93%"}, {"frequency_cm-1": 216, "symmetry": "Ag", "relative_intensity": null, "raman_active": true, "kinetic_energy": "O 55%, Mn 33%"}, {"frequency_cm-1": 226, "symmetry": "Au (∥ b)", "relative_intensity": 4, "raman_active": false, "kinetic_energy": "O 89%"}, {"frequency_cm-1": 230, "symmetry": "Bg", "relative_intensity": null, "raman_active": true, "kinetic_energy": "O 99%", "motion": "turns CO₃ groups"}, {"frequency_cm-1": 254, "symmetry": "Bu (⊥ b)", "relative_intensity": 6, "raman_active": false, "kinetic_energy": "O 54%, Mn 37%"}, {"frequency_cm-1": 276, "symmetry": "Au (∥ b)", "relative_intensity": 0, "raman_active": false, "kinetic_energy": "O 86%"}, {"frequency_cm-1": 278, "symmetry": "Bu (⊥ b)", "relative_intensity": 1, "raman_active": false, "kinetic_energy": "O 75%"}, {"frequency_cm-1": 282, "symmetry": "Bg", "relative_intensity": null, "raman_active": true, "kinetic_energy": "O 76%"}, {"frequency_cm-1": 283, "symmetry": "Ag", "relative_intensity": null, "raman_active": true, "kinetic_energy": "O 84%"}, {"frequency_cm-1": 375, "symmetry": "Au (∥ b)", "relative_intensity": 0, "raman_active": false, "kinetic_energy": "O 99%", "motion": "bends SO₄ groups"}, {"frequency_cm-1": 409, "symmetry": "Bu (⊥ b)", "relative_intensity": 3, "raman_active": false, "kinetic_energy": "O 69%, Mn 18%"}, {"frequency_cm-1": 410, "symmetry": "Ag", "relative_intensity": null, "raman_active": true, "kinetic_energy": "O 69%, Mn 18%"}, {"frequency_cm-1": 418, "symmetry": "Bg", "relative_intensity": null, "raman_active": true, "kinetic_energy": "O 98%", "motion": "bends SO₄ groups"}, {"frequency_cm-1": 431, "symmetry": "Au (∥ b)", "relative_intensity": 22, "raman_active": false, "kinetic_energy": "O 67%, Mn 33%", "motion": "stretches Mn–O"}, {"frequency_cm-1": 443, "symmetry": "Ag", "relative_intensity": null, "raman_active": true, "kinetic_energy": "Mn 56%, O 40%", "motion": "stretches Mn–O"}, {"frequency_cm-1": 444, "symmetry": "Bg", "relative_intensity": null, "raman_active": true, "kinetic_energy": "O 64%, Mn 35%", "motion": "stretches Mn–O"}, {"frequency_cm-1": 446, "symmetry": "Bu (⊥ b)", "relative_intensity": 7, "raman_active": false, "kinetic_energy": "Mn 63%, O 33%", "motion": "stretches Mn–O"}, {"frequency_cm-1": 471, "symmetry": "Bu (⊥ b)", "relative_intensity": 1, "raman_active": false, "kinetic_energy": "O 93%", "motion": "bends SO₄ groups"}, {"frequency_cm-1": 481, "symmetry": "Ag", "relative_intensity": null, "raman_active": true, "kinetic_energy": "O 90%", "motion": "bends SO₄ groups"}, {"frequency_cm-1": 568, "symmetry": "Au (∥ b)", "relative_intensity": 1, "raman_active": false, "kinetic_energy": "O 55%, S 33%", "motion": "bends SO₄ groups"}, {"frequency_cm-1": 582, "symmetry": "Bg", "relative_intensity": null, "raman_active": true, "kinetic_energy": "O 67%, S 27%", "motion": "bends SO₄ groups"}, {"frequency_cm-1": 596, "symmetry": "Bu (⊥ b)", "relative_intensity": 2, "raman_active": false, "kinetic_energy": "O 79%, S 19%", "motion": "bends SO₄ groups"}, {"frequency_cm-1": 599, "symmetry": "Ag", "relative_intensity": null, "raman_active": true, "kinetic_energy": "O 77%, S 20%", "motion": "bends SO₄ groups"}, {"frequency_cm-1": 627, "symmetry": "Ag", "relative_intensity": null, "raman_active": true, "kinetic_energy": "O 89%", "motion": "bends CO₃ groups"}, {"frequency_cm-1": 628, "symmetry": "Bu (⊥ b)", "relative_intensity": 0, "raman_active": false, "kinetic_energy": "O 87%", "motion": "stretches Mn–O"}, {"frequency_cm-1": 656, "symmetry": "Ag", "relative_intensity": null, "raman_active": true, "kinetic_energy": "O 70%, S 28%", "motion": "bends SO₄ groups"}, {"frequency_cm-1": 659, "symmetry": "Bu (⊥ b)", "relative_intensity": 5, "raman_active": false, "kinetic_energy": "O 69%, S 29%", "motion": "bends SO₄ groups"}, {"frequency_cm-1": 700, "symmetry": "Bu (⊥ b)", "relative_intensity": 0, "raman_active": false, "kinetic_energy": "O 86%", "motion": "bends CO₃ groups"}, {"frequency_cm-1": 703, "symmetry": "Ag", "relative_intensity": null, "raman_active": true, "kinetic_energy": "O 85%", "motion": "bends CO₃ groups"}, {"frequency_cm-1": 768, "symmetry": "Au (∥ b)", "relative_intensity": 3, "raman_active": false, "kinetic_energy": "C 77%, O 23%", "motion": "bends CO₃ groups"}, {"frequency_cm-1": 777, "symmetry": "Bg", "relative_intensity": null, "raman_active": true, "kinetic_energy": "C 77%, O 23%", "motion": "bends CO₃ groups"}, {"frequency_cm-1": 985, "symmetry": "Ag", "relative_intensity": null, "raman_active": true, "kinetic_energy": "O 94%", "motion": "stretches C–O"}, {"frequency_cm-1": 988, "symmetry": "Bu (⊥ b)", "relative_intensity": 0, "raman_active": false, "kinetic_energy": "O 95%", "motion": "stretches C–O"}, {"frequency_cm-1": 1038, "symmetry": "Au (∥ b)", "relative_intensity": 100, "raman_active": false, "kinetic_energy": "O 55%, S 44%", "motion": "stretches S–O antisymmetrically"}, {"frequency_cm-1": 1045, "symmetry": "Bg", "relative_intensity": null, "raman_active": true, "kinetic_energy": "O 54%, S 45%", "motion": "stretches S–O antisymmetrically"}, {"frequency_cm-1": 1048, "symmetry": "Ag", "relative_intensity": null, "raman_active": true, "kinetic_energy": "O 80%, S 19%", "motion": "stretches S–O"}, {"frequency_cm-1": 1053, "symmetry": "Bu (⊥ b)", "relative_intensity": 18, "raman_active": false, "kinetic_energy": "O 84%", "motion": "stretches S–O"}, {"frequency_cm-1": 1096, "symmetry": "Bu (⊥ b)", "relative_intensity": 26, "raman_active": false, "kinetic_energy": "O 73%, S 23%", "motion": "stretches S–O"}, {"frequency_cm-1": 1111, "symmetry": "Ag", "relative_intensity": null, "raman_active": true, "kinetic_energy": "O 76%, S 21%", "motion": "stretches S–O"}, {"frequency_cm-1": 1135, "symmetry": "Ag", "relative_intensity": null, "raman_active": true, "kinetic_energy": "O 55%, S 27%, C 18%", "motion": "stretches S–O antisymmetrically"}, {"frequency_cm-1": 1141, "symmetry": "Bu (⊥ b)", "relative_intensity": 18, "raman_active": false, "kinetic_energy": "C 61%, O 36%", "motion": "stretches C–O antisymmetrically"}, {"frequency_cm-1": 1161, "symmetry": "Ag", "relative_intensity": null, "raman_active": true, "kinetic_energy": "C 47%, O 41%", "motion": "stretches C–O antisymmetrically"}, {"frequency_cm-1": 1219, "symmetry": "Bu (⊥ b)", "relative_intensity": 62, "raman_active": false, "kinetic_energy": "O 62%, S 36%", "motion": "stretches S–O antisymmetrically"}, {"frequency_cm-1": 1746, "symmetry": "Ag", "relative_intensity": null, "raman_active": true, "kinetic_energy": "C 63%, O 37%", "motion": "stretches C–O antisymmetrically"}, {"frequency_cm-1": 1766, "symmetry": "Bu (⊥ b)", "relative_intensity": 17, "raman_active": false, "kinetic_energy": "C 63%, O 36%", "motion": "stretches C–O antisymmetrically"}]}}, "ground_state": {"method": "r²SCAN+U+rVV10", "program": "dft", "energy_above_hull_meV_per_atom": 111, "magnetic_order": "antiferromagnetic"}, "notes_on_the_results": {"notes": ["No line or strength counts as a value, since the structure is unstable.", "The Born charges, as means over directions and each element's atoms, are 3.54 for Mn, 1.29 for C, 5.15 for S and −1.43 for O. A line's dipole needn't follow from the mean Born charges, since their principal values run from 2.73 to 4.79 for Mn, from 0.58 to 2.36 for C and from −4.50 to −0.36 for O.", "An imaginary frequency means that in r²SCAN+U+rVV10 the crystal would distort along that vibration. Moving the atoms along the vibration at 74i cm⁻¹ would lower the space group to P-1.", "The remaining notes are on the crystal's structure and ground state.", "In rougher runs, whose k-points may differ, another magnetic order lies only 1.4 meV per Mn above the one that is given, and has a gap in r²SCAN+U+rVV10 that is about 0.4 eV wider."]}, "run_times": {"this_property": ["r²SCAN+U+rVV10 finite-difference Γ-point phonons with their ground state (20 atoms, 96 k-points, spin-polarised): 18 min on 16 vCPUs (Intel Xeon).", "r²SCAN+U+rVV10 single point with Berry-phase polarisation, 39 runs (20 atoms, 240 k-points, spin-polarised): 29 s to 1.8 min each on 16 vCPUs (Intel Xeon), summing to 37 min.", "HSE06 single point (20 atoms, 36 k-points, spin-polarised): 70 s on 16 vCPUs (Intel Xeon).", "HSE06 DFPT permittivity and Born charges with their ground state (20 atoms, 36 k-points, further k-points of its own for the field's response, spin-polarised): 16 min on 32 vCPUs (Intel Xeon).", "Together these used 24 vCPU-hours."]}}